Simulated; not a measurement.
{"compound": "C2H8OSi", "formula": "C2H8OSi", "g_per_mol": 76.2, "smiles": "COC[SiH3]", "crystal": "The start is a measured structure (Richard E. Marsh, 2005, doi:10.1107/S0108768105009651; COD 2100121). As it's used here, it's in Pna2_1 and is made of molecules, with 8 C2H8OSi in a primitive cell.", "method": "Plane-wave PAW DFT in VASP 6.6.1, at 520 eV, without spin–orbit coupling. rev-vdW-DF2 relaxed the crystal, with its cell and in its starting symmetry unless a mode at Γ proved clearly unstable, and the free molecule. r²SCAN-D4, r²SCAN+rVV10 and, in all but the dearest crystals, PBE0-D4 are single points on those structures. The compound is taken to stay this crystal and to evaporate whole: melting, other crystal forms, the loss of a ligand and decomposition weren't calculated, so a value doesn't show that it can be sublimed. Each molecule is in a cube that keeps it over 9 Å from its images, with a dipole correction. The crystal's k-mesh is 4×2×1 for its energies, in a primitive cell of 4.4×7.2×29.2 Å. PBE0's exact exchange is cut off at 7 Å in both phases. No larger or smaller molecule was tried in the vapour. Its vibrations weren't calculated, so it has no vapour pressure, and the crystal's stability is untested.", "known_errors": ["In a check against measurements, rev-vdW-DF2 met our marks for enthalpies and temperatures, but missed our mark for changes between like compounds. They're mostly halides, carbonyls, cyclopentadienyls and β-diketonates, with no amide or alkoxide. Some vibrations, single points and gases' shapes were redone after its first scores.", "On 69 measured crystals the enthalpy's mean error was 13% in rev-vdW-DF2, 13% in r²SCAN-D4, 19% in r²SCAN+rVV10 and 11% in PBE0-D4, with biases of +8%, +3%, +17% and +3%. Part of that is the measurements', as two of one compound differ by 13% on average, in the 39 that have several. In rev-vdW-DF2 the change between 92 like pairs was off by 14 kJ/mol (81% of its mean size), with the right sign in 40 of the 53 changes of 10 kJ/mol or more.", "On 29, the kelvins at which a measured pressure is reached were off by 8%, 12%, 8% and 12%, in that order of methods, and the pressures by a mean 1.0, 1.6, 1.0 and 1.7 powers of ten. For the 16 metal-organics, hypothetical packings included, log10 of the calculated pressure over the measured one averaged +1.2, +1.9, +0.1 and +2.4, and 9 M(acac)3's entropies of sublimation were 12 to 20% too high, which r²SCAN+rVV10's high enthalpies offset.", "Hypothetical packings were off by 24% in 25 enthalpies and 15% in 6 temperatures, in rev-vdW-DF2. The worst temperature, ZrBr4's, was off by -44%.", "A second DFT program, our DFT code, repeated 44 early crystals' static energies on the same structures. It differed by a mean 1.5% in r²SCAN+rVV10, but was always lower in rev-vdW-DF2: by 4 to 7% for compounds with carbon, and by up to 18% for halides.", "In small crystals, 680 eV (six tested) or finer grids (five) moved the static energies by 0.6% at most. Another 3 Å on the least vacuum and the mesh's least repeat (eleven) moved them by up to 0.3%, or 2% in SbI3. A larger cell for the vibrations moved six crystals' entropies by up to 1.6%, and their lowest optical modes by up to 7%, but in 39 whose first cell had forces of over 0.04 eV/Å it moved the entropy by up to 6%, and in 17 of those a low mode by 10 to 58%. ", "For a random 30 early molecules of over 35 atoms, a longer search of the gas's shapes, from another seed, gained at most 0.6 kJ/mol (0.3% of the static energy). "], "spin": {"net_unpaired_electrons": "0", "about": "No other spin of the crystal's own molecule was calculated."}, "sublimation": [{"change": "C2H8OSi, crystal → C2H8OSi, gas", "static_energy_kJ_per_mol": {"rev-vdW-DF2": 48.9, "r²SCAN-D4": 45.0, "r²SCAN+rVV10": 49.8, "PBE0-D4": 44.9, "range": "4.9 kJ/mol, 10% of their mean size"}, "enthalpy_at_298_K_kJ_per_mol_guessed_as_2RT_less": {"rev-vdW-DF2": 43.9, "r²SCAN-D4": 40.0, "r²SCAN+rVV10": 44.9, "PBE0-D4": 40.0, "range": "4.9 kJ/mol, 12% of their mean size"}}], "parts_of_the_first_static_energy_kJ_per_mol": {"parting_the_rigid_molecules_in_rev-vdW-DF2": 49.8, "their_relaxing_in_the_gas_in_rev-vdW-DF2": -0.9, "the_D4_term_of_r²SCAN-D4": 23.8, "the_D4_term_of_PBE0-D4": 43.9}, "in_rev-vdW-DF2": {"mean_bonds_Å": {"measured": {"Si–C": 1.874}, "relaxed_crystal": {"Si–C": 1.892}, "gas": {"Si–C": 1.895}}, "crystal": {"density_g_per_cm3": 1.081, "short_contacts_between_molecules_Å": {"Si···H": 2.96, "Si···C": 3.79, "Si···Si": 4.27}, "space_group": "Pna2_1", "hall_symbol": "P 2c -2n", "cell_Å_and_degrees": [29.209, 4.444, 7.214, 90.0, 90.0, 90.0], "fractional_sites": "Si 0.0618 0.6961 0.4837; Si 0.1881 0.2132 0.5085; O 0.9704 0.6737 0.5536; O 0.2798 0.2204 0.4387; C 0.9242 0.7577 0.5158; C 0.0012 0.8094 0.4227; C 0.3249 0.3283 0.4745; C 0.2483 0.3236 0.5778; H 0.9025 0.6548 0.6231; H 0.9134 0.6774 0.3773; H 0.9203 0.0055 0.5207; H 0.9935 0.7322 0.2798; H 0.9974 0.0578 0.4240; H 0.0943 0.8214 0.3433; H 0.0662 0.3614 0.4840; H 0.0751 0.8089 0.6715; H 0.3472 0.2439 0.3630; H 0.3376 0.2464 0.6101; H 0.3255 0.5777 0.4753; H 0.2505 0.5715 0.5936; H 0.2568 0.2253 0.7150; H 0.1549 0.3321 0.6483; H 0.1764 0.3388 0.3221; H 0.1833 0.8790 0.5000"}, "gas": {"C2H8OSi": {"search": "The learned potential OrbMol-v2 relaxed 16 shaken starts, with any groups turned, and no other isomer tried. DFT relaxed the shape that it has in the crystal's start, and the potential's lowest. They ended within 0.3 kJ/mol.", "dipole_D": 1.52, "structure_Å": "Si 1.401 0.701 -0.618; O -0.534 -0.709 0.645; C -1.884 -1.054 0.934; C -0.434 0.336 -0.322; H -1.860 -1.858 1.680; H -2.406 -1.409 0.025; H -2.436 -0.187 1.344; H -0.927 0.040 -1.273; H -0.956 1.251 0.034; H 1.500 1.796 -1.631; H 2.091 -0.514 -1.137; H 2.051 1.142 0.649"}}}, "run_times": ["r²SCAN single point on a molecule, to choose its spin, in VASP (12 atoms): 33 s on 16 vCPUs (AMD EPYC).", "rev-vdW-DF2 relaxation of a crystal and its cell in VASP (96 atoms): 308 s on 16 vCPUs (AMD EPYC).", "single points on a crystal, up to r²SCAN+rVV10, in VASP (96 atoms): 220 s on 16 vCPUs (AMD EPYC).", "single points on a crystal, up to PBE0, in VASP (96 atoms): 1,300 s on 16 vCPUs (AMD EPYC).", "rev-vdW-DF2 single point on a molecule in its crystal's shape, in VASP, 2 runs (12 atoms): 60 to 69 s each on 16 vCPUs (AMD EPYC).", "a search of a molecule's shapes, with the learned potential OrbMol-v2 (12 atoms): 19 s on 8 vCPUs (AMD EPYC).", "rev-vdW-DF2 relaxation of a molecule in VASP, 2 runs (12 atoms): 155 to 177 s each on 16 vCPUs (AMD EPYC, Intel Xeon).", "single points on a molecule, up to r²SCAN+rVV10, in VASP (12 atoms): 133 s on 16 vCPUs (AMD EPYC).", "single points on a molecule, up to PBE0, in VASP (12 atoms): 86 s on 16 vCPUs (AMD EPYC)."]}